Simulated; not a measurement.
{"formula": "Cs2Mg(SO4)2·6H2O", "space_group": "P2_1/c", "property": "effective masses", "method": {"name": "r²SCAN without spin–orbit coupling or phonons, as the bare bands' conductivity masses, averaged over each edge's carriers at 300 K", "program": "The DFT code and BoltzTraP2 26.3.1", "known_error": "We have no test on bands as narrow as its holes', whose masses depend strongly on the functional, and whose real carriers often hop as small polarons, while in our tests the electrons' masses of 12 semiconductors were 8% off HSE06's."}, "notes": ["A carrier's mass is the harmonic mean over directions.", "The distance to the next band is the least at one k-point, among the states within 0.1 eV of the edge.", "A density-of-states mass gives the effective density of states at 300 K, and can lie under the conductivity mass where a band isn't parabolic.", "Values are capped at 50 mₑ. A heavier mass is only rough, and the interpolation's noise can make it far too light.", "Coordinates of k are in the reciprocal axes of the conventional cell.", "The remaining notes are on the crystal's structure and ground state.", "The gap in r²SCAN is typically 20 to 30% too narrow, by our tests."], "structure": {"cell": {"a": 6.36, "b": 12.817, "c": 9.302, "beta": 106.96}, "sites": [["Cs", "4e", 0.3529, 0.1445, 0.6299], ["Mg", "2a", 0, 0, 0], ["H", "4e", 0.019, 0.6827, 0.6515], ["H", "4e", 0.0754, 0.5963, 0.7748], ["H", "4e", 0.0866, 0.1291, 0.2357], ["H", "4e", 0.3181, 0.0988, 0.2123], ["H", "4e", 0.3117, 0.639, 0.5216], ["H", "4e", 0.3362, 0.561, 0.4009], ["S", "4e", 0.2598, 0.6461, 0.1033], ["O", "4e", 0.0033, 0.1084, 0.8315], ["O", "4e", 0.06, 0.6829, 0.141], ["O", "4e", 0.1605, 0.1083, 0.1616], ["O", "4e", 0.1973, 0.5803, 0.9671], ["O", "4e", 0.2909, 0.5652, 0.4927], ["O", "4e", 0.3899, 0.7371, 0.0806], ["O", "4e", 0.3981, 0.583, 0.2305]], "relaxed_in": "r²SCAN", "starting_structure": "a measured one from the Crystallography Open Database"}, "values": {"electron_mass_mₑ": 0.51, "electron_masses_by_direction_mₑ": {"at 19° from c": 0.49, "at 19° from the normal to the bc plane": 0.51, "along b": 0.53}, "electron_density_of_states_mass_mₑ": 0.51, "effective_density_of_conduction_states_at_300_K_per_cm3": 9e+18, "conduction_bottom_at": "Γ", "distance_to_the_next_conduction_band_eV": 0.79, "hole_mass_mₑ": 34, "hole_masses_by_direction_mₑ": {"along b": 22, "at 19° from the normal to the bc plane": 31, "at 19° from c": "over 50"}, "hole_density_of_states_mass_mₑ": 19, "effective_density_of_valence_states_at_300_K_per_cm3": 2e+21, "valence_top_at": "near k = (0.27, 0, −0.31)", "distance_to_the_next_valence_band_eV": 0.0}, "ground_state": {"method": "r²SCAN", "program": "dft", "energy_above_hull_meV_per_atom": 0, "magnetic_order": "none"}, "notes_on_the_results": {"notes": ["The valence band comes within 0.02 eV of its top at Γ too.", "Holes, whose edge lies at a point near k = (0.27, 0, −0.31): 21.9 mₑ along b, 31.4 at 19° from the normal to the bc plane and 100 at 19° from c, with a harmonic mean of 34.4. Their band comes within 0.02 eV of that edge at Γ, where the gap counts as direct. Their density-of-states mass, with all bands and valleys, is 18.6 mₑ. At the edge's own wavevector, the next band lies 0.04 eV lower. Among the states within 0.1 eV of the edge, that vertical distance falls to zero."]}, "run_times": {"this_property": ["r²SCAN single point with band energies, 7 runs (62 atoms, 12 k-points): from 9 s (bands at 1 k-point) to 98 s (bands at 320 k-points) on 16 vCPUs (AMD EPYC), summing to 5.2 min.", "BoltzTraP2, band interpolation and Boltzmann transport (62 atoms, 14 bands, 359 irreducible k-points): 11 s on 4 vCPUs (AMD EPYC).", "Together these used 83 vCPU-minutes."]}}